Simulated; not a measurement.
{"material": "amorphous SiO₂/largely crystalline HfO₂ with an oxide layer of 50% Mg and 50% Sc", "family": "dipole layers between amorphous silica and largely crystalline hafnia", "design": {"dopant": "Sc", "codopant": "Mg", "share": 50}, "added_cations_1e14_per_cm2": {"Mg": 3.63, "Sc": 3.63}, "method": "Learned potentials made this structure. NEP89 quenched the two films, and PET-MAD relaxed them, and then, with every mass set to 25 u, melted the middle of the stack at 5000 K, held it at 3200 K for 4.5 ps, cooled it to 1400 K in 9 ps and then to 100 K, and relaxed it. r²SCAN at 500 eV (PAW, Γ point, dipole correction) then relaxed it for up to 12 steps, towards 0.12 eV/Å. Atoms tagged 0 stayed where the potentials put them, and those tagged 2 moved as one body. The undoped stacks' and crystalline oxides' values were calculated beforehand in the DFT code, with the same PAW files. A threshold shift is the vacuum step of a blank, which is the same stack with a layer of HfO₂, less this stack's.", "check_against_measurements": "This method missed its check: for six elements, differences between mean shifts were 0.32 V off, where 0.25 was allowed and predicting no change gives 0.44. That supports a large change's direction, and not its size. The other quantities are unchecked. Measured with Sc alone, in other stacks: −0.05 V for a whole film of its oxide, with fixed charge taken out (Adachi et al., ECS Transactions 11(4), 157, 2007).", "limits": "There is no silicon channel, gate metal or fixed charge, and the layer was put at the interface by hand. The potentials have no explicit long-range electrostatics. PET-MAD's energies favour large dipoles more than r²SCAN's do, so it probably exaggerates differences between layers. The slab's free faces can set its gap. The melt's height is fixed by an assumed volume for each oxide, which the added thickness mostly repeats.", "note": "This is one small glass. Its step scatters from glass to glass by 0.6 to 1.2 V, depending on the layer, so only the mean of many is a prediction. A state's shares are as the DFT code divides it among the atoms, and another division would give other shares.", "zero_of_the_shifts": "The blank only adds HfO₂ to HfO₂, which should shift nothing, yet its vacuum step lies 0.26 ± 0.05 V from that of the stack with no layer, for an unknown cause. So the zero of these shifts is unsure by about that much, and those from the blank were mostly more negative than the measured ones.", "threshold_shift_of_all_cells_V": {"mean": -0.277, "standard_error": 0.072, "cells": 128, "mean_from_the_stack_with_no_layer": -0.012}, "r2SCAN": {"vacuum_step_hafnia_less_silica_eV": -1.494, "slab_gap_eV": 4.281, "highest_filled_state_shares": {"O": 0.95, "Si": 0.04, "Hf": 0.0, "Sc": 0.0, "Mg": 0.01}, "lowest_empty_state_shares": {"O": 0.39, "Si": 0.0, "Hf": 0.6, "Sc": 0.01, "Mg": 0.0}, "threshold_shift_V": 0.468, "largest_force_left_eV_per_angstrom": 0.576, "dopants": {"Mg": {"effective_coordination_number": 4.11, "oxygen_bond_angstrom": 1.981, "share_of_its_oxygens_on_Si": 0.59, "share_of_its_oxygens_on_Hf": 0.41}, "Sc": {"effective_coordination_number": 4.82, "oxygen_bond_angstrom": 2.075, "share_of_its_oxygens_on_Si": 0.45, "share_of_its_oxygens_on_Hf": 0.6}}, "Si_O_Si_bridges": 41, "oxygens_on_one_Si": 14, "O_O_bonds": 0}, "structure_from_the_learned_potentials": {"cell_angstrom": [10.5, 10.5, 28.0], "elements": "O Si O Si O O O O O O Si O Si O O O O Si O Si O O O Si O O Si O O O O Si Si Si O O Si O Si O O O O O O O Si Si Si O Si O Si Si O Si O O O O Si O Si Si O O O O O O Si O O Hf O O O O O O O Hf O O Hf O O Hf Hf Hf Hf O O O O O Hf O O O O O Hf O Hf Hf Hf O Hf O Hf Hf O O O Hf O Hf Hf O O O O Hf O O O O O O Hf O O Hf O O Hf O O Hf Hf O O O O Sc O Mg O O Sc O O Sc O O O Mg Mg O Sc Mg", "tags": "100011000101101101011011100110011111000111001110001001111000010000000100112112122211122211122211212112212121122112112112212212222112221121122211111111111111111111", "positions_angstrom": [[1.024, 2.854, 10.514], [8.499, 0.38, 6.43], [6.005, 5.307, 8.023], [9.253, 5.872, 6.965], [7.296, 2.303, 12.149], [7.118, 3.507, 9.772], [2.183, 1.842, 8.211], [8.112, 10.235, 7.873], [0.698, 2.908, 6.291], [6.206, 9.068, 9.426], [9.8, 2.844, 7.138], [7.788, 7.474, 10.631], [1.012, 1.744, 9.352], [5.594, 0.103, 7.404], [2.734, 4.12, 11.911], [8.943, 1.243, 10.765], [1.512, 9.627, 7.88], [6.565, 8.49, 10.922], [10.091, 1.973, 8.474], [9.209, 7.261, 9.812], [4.467, 4.018, 9.874], [7.318, 10.379, 5.418], [6.546, 1.054, 9.763], [4.243, 3.804, 11.49], [6.844, 9.784, 11.894], [7.854, 5.862, 6.133], [1.434, 7.113, 6.116], [1.102, 0.64, 15.373], [2.735, 8.518, 9.832], [1.994, 0.681, 5.85], [9.397, 4.352, 7.504], [0.428, 8.505, 13.116], [0.564, 1.99, 14.642], [1.315, 3.369, 12.032], [1.035, 8.266, 14.657], [3.656, 10.476, 11.338], [5.011, 2.874, 6.215], [5.503, 6.865, 5.915], [4.252, 7.87, 5.923], [10.09, 8.544, 9.946], [3.547, 6.785, 13.475], [9.796, 9.65, 12.835], [9.069, 6.907, 8.229], [4.816, 9.271, 5.207], [9.85, 5.964, 10.576], [5.154, 5.018, 12.158], [4.936, 6.57, 12.715], [2.5, 8.381, 8.271], [2.096, 2.129, 6.606], [8.59, 2.023, 6.408], [2.39, 9.709, 10.892], [5.71, 4.23, 5.634], [5.738, 3.947, 8.899], [9.748, 5.668, 12.155], [8.314, 5.15, 12.624], [7.597, 2.113, 10.535], [0.289, 4.497, 12.521], [1.685, 7.072, 7.736], [0.053, 6.23, 5.997], [9.991, 10.393, 6.124], [1.025, 9.971, 6.35], [7.362, 3.552, 15.114], [6.66, 10.376, 8.586], [6.28, 5.552, 6.422], [3.852, 8.416, 7.39], [5.303, 1.534, 5.333], [3.381, 3.003, 6.181], [5.571, 2.79, 7.76], [1.128, 8.597, 5.521], [1.246, 2.186, 13.15], [5.718, 0.02, 5.781], [2.946, 6.941, 5.43], [1.032, 0.371, 18.82], [7.94, 1.73, 15.823], [6.373, 9.439, 20.973], [6.123, 6.46, 13.822], [2.832, 5.895, 16.855], [6.371, 4.192, 20.974], [9.007, 3.041, 17.426], [8.124, 3.866, 22.785], [8.123, 9.117, 22.786], [4.621, 5.306, 21.268], [5.325, 7.627, 11.553], [1.237, 5.553, 19.075], [9.855, 1.69, 18.62], [9.872, 9.44, 20.97], [1.13, 1.424, 22.733], [8.122, 0.055, 21.26], [1.058, 9.916, 16.939], [2.867, 1.779, 18.595], [6.455, 7.324, 15.554], [9.875, 1.465, 20.779], [4.624, 1.424, 22.732], [2.87, 4.193, 20.975], [6.475, 3.399, 17.598], [1.233, 0.328, 10.226], [4.624, 0.054, 21.261], [4.685, 0.318, 19.119], [1.12, 3.864, 22.793], [9.456, 0.534, 16.99], [7.238, 0.422, 14.571], [6.372, 6.716, 20.783], [2.872, 7.97, 22.364], [8.043, 5.609, 18.884], [2.872, 2.717, 22.36], [4.706, 4.365, 17.676], [9.873, 2.719, 22.361], [0.785, 3.319, 15.566], [1.282, 4.363, 17.202], [1.118, 9.117, 22.787], [1.122, 5.304, 21.267], [10.0, 7.045, 18.656], [6.68, 8.591, 17.175], [2.875, 1.47, 20.773], [4.682, 8.467, 15.511], [2.771, 7.098, 18.651], [4.618, 3.864, 22.788], [6.544, 7.144, 18.751], [4.666, 9.633, 17.257], [9.876, 4.189, 20.974], [8.115, 1.427, 22.73], [8.27, 8.136, 19.089], [1.128, 6.676, 22.737], [1.121, 0.056, 21.26], [2.596, 8.527, 17.003], [2.877, 6.72, 20.78], [2.871, 9.444, 20.978], [9.872, 6.716, 20.783], [8.124, 6.676, 22.738], [1.123, 8.115, 19.065], [6.218, 1.7, 18.734], [6.371, 1.466, 20.774], [4.624, 9.114, 22.786], [6.373, 7.968, 22.365], [3.107, 3.307, 17.131], [8.068, 0.651, 19.16], [9.873, 7.972, 22.362], [4.566, 5.631, 19.164], [4.619, 8.135, 18.651], [6.37, 2.719, 22.358], [8.124, 5.306, 21.265], [4.623, 6.673, 22.742], [1.067, 2.88, 18.59], [4.544, 2.878, 19.101], [6.29, 0.679, 17.027], [2.943, 7.458, 15.226], [10.191, 7.018, 13.027], [9.979, 10.138, 10.816], [10.02, 8.469, 17.033], [8.229, 6.536, 15.636], [8.279, 0.526, 12.97], [1.601, 8.925, 12.094], [6.016, 5.958, 16.954], [6.903, 4.067, 13.21], [4.81, 2.488, 12.116], [10.237, 5.731, 16.975], [9.444, 1.766, 14.38], [10.031, 7.137, 15.515], [5.329, 0.71, 11.616], [3.096, 0.468, 17.128], [8.063, 4.77, 16.91], [8.311, 9.579, 17.738]]}, "structure_after_r2SCAN": {"cell_angstrom": [10.5, 10.5, 28.0], "elements": "O Si O Si O O O O O O Si O Si O O O O Si O Si O O O Si O O Si O O O O Si Si Si O O Si O Si O O O O O O O Si Si Si O Si O Si Si O Si O O O O Si O Si Si O O O O O O Si O O Hf O O O O O O O Hf O O Hf O O Hf Hf Hf Hf O O O O O Hf O O O O O Hf O Hf Hf Hf O Hf O Hf Hf O O O Hf O Hf Hf O O O O Hf O O O O O O Hf O O Hf O O Hf O O Hf Hf O O O O Sc O Mg O O Sc O O Sc O O O Mg Mg O Sc Mg", "tags": "100011000101101101011011100110011111000111001110001001111000010000000100112112122211122211122211212112212121122112112112212212222112221121122211111111111111111111", "positions_angstrom": [[1.01, 2.966, 10.436], [8.499, 0.38, 6.43], [6.005, 5.307, 8.023], [9.253, 5.872, 6.965], [7.121, 2.042, 12.108], [7.067, 3.494, 9.846], [2.183, 1.842, 8.211], [8.112, 10.235, 7.873], [0.698, 2.908, 6.291], [6.224, 9.054, 9.355], [9.8, 2.844, 7.138], [7.789, 7.546, 10.636], [1.008, 1.8, 9.337], [5.594, 0.103, 7.404], [2.652, 4.271, 11.861], [8.947, 1.294, 10.688], [1.512, 9.627, 7.88], [6.497, 8.494, 10.856], [10.091, 1.973, 8.474], [9.189, 7.259, 9.8], [4.484, 4.145, 9.886], [7.318, 10.379, 5.418], [6.502, 1.047, 9.729], [4.182, 4.047, 11.496], [6.721, 9.768, 11.874], [7.854, 5.862, 6.133], [1.434, 7.113, 6.116], [0.849, 0.785, 15.152], [2.774, 8.605, 9.812], [1.994, 0.681, 5.85], [9.397, 4.352, 7.504], [0.349, 8.525, 12.897], [0.338, 2.143, 14.451], [1.237, 3.501, 11.95], [0.889, 8.359, 14.436], [3.623, 10.632, 11.295], [5.011, 2.874, 6.215], [5.503, 6.865, 5.915], [4.252, 7.87, 5.923], [10.157, 8.478, 9.967], [3.437, 7.031, 13.339], [9.728, 9.672, 12.614], [9.069, 6.907, 8.229], [4.816, 9.271, 5.207], [9.738, 5.898, 10.497], [5.064, 5.234, 12.264], [4.85, 6.86, 12.623], [2.5, 8.381, 8.271], [2.096, 2.129, 6.606], [8.59, 2.023, 6.408], [2.387, 9.803, 10.844], [5.71, 4.23, 5.634], [5.738, 3.947, 8.899], [9.584, 5.676, 12.083], [8.165, 5.111, 12.523], [7.56, 2.055, 10.509], [0.203, 4.591, 12.483], [1.685, 7.072, 7.736], [0.053, 6.23, 5.997], [9.991, 10.393, 6.124], [1.025, 9.971, 6.35], [6.992, 3.588, 14.764], [6.66, 10.376, 8.586], [6.28, 5.552, 6.422], [3.852, 8.416, 7.39], [5.303, 1.534, 5.333], [3.381, 3.003, 6.181], [5.571, 2.79, 7.76], [1.128, 8.597, 5.521], [1.162, 2.308, 13.038], [5.718, 0.02, 5.781], [2.946, 6.941, 5.43], [0.776, 0.99, 18.676], [7.77, 1.976, 15.614], [6.09, 10.112, 20.647], [6.051, 7.291, 13.604], [2.599, 6.423, 16.552], [6.087, 4.866, 20.648], [8.474, 3.364, 17.087], [7.84, 4.54, 22.459], [7.84, 9.791, 22.46], [4.338, 5.98, 20.942], [5.161, 7.652, 11.24], [0.954, 6.173, 18.741], [9.582, 2.252, 18.351], [9.588, 10.114, 20.644], [0.846, 2.097, 22.407], [7.838, 0.729, 20.934], [0.793, 10.324, 16.903], [2.618, 2.415, 18.299], [6.472, 8.428, 15.149], [9.592, 2.139, 20.453], [4.34, 2.097, 22.406], [2.586, 4.867, 20.649], [6.121, 4.171, 17.273], [1.207, 0.39, 10.195], [4.34, 0.728, 20.935], [4.458, 1.017, 18.775], [0.837, 4.538, 22.467], [9.337, 0.958, 16.83], [7.411, -0.037, 14.735], [6.089, 7.39, 20.457], [2.588, 8.644, 22.038], [7.804, 6.153, 18.564], [2.588, 3.391, 22.034], [4.376, 5.084, 17.297], [9.589, 3.393, 22.035], [0.458, 3.499, 15.368], [1.016, 4.83, 16.801], [0.834, 9.791, 22.461], [0.839, 5.978, 20.941], [9.67, 7.527, 18.314], [6.333, 9.323, 17.047], [2.591, 2.144, 20.447], [4.486, 9.14, 15.221], [2.476, 7.676, 18.349], [4.335, 4.538, 22.462], [6.171, 7.744, 18.388], [4.323, 10.206, 17.01], [9.592, 4.863, 20.648], [7.832, 2.101, 22.404], [8.002, 8.634, 18.779], [0.845, 7.35, 22.411], [0.838, 0.73, 20.934], [2.43, 9.053, 16.719], [2.593, 7.394, 20.454], [2.587, 10.118, 20.652], [9.588, 7.389, 20.457], [7.841, 7.349, 22.412], [0.821, 8.752, 18.651], [5.965, 2.413, 18.371], [6.087, 2.14, 20.448], [4.34, 9.787, 22.46], [6.09, 8.641, 22.039], [2.837, 3.862, 16.781], [7.764, 1.23, 18.845], [9.589, 8.646, 22.036], [4.287, 6.28, 18.846], [4.289, 8.777, 18.449], [6.087, 3.392, 22.032], [7.841, 5.979, 20.939], [4.339, 7.347, 22.416], [0.741, 3.488, 18.248], [4.267, 3.552, 18.748], [6.016, 1.399, 16.633], [2.844, 7.926, 14.993], [10.009, 7.088, 12.858], [9.922, 10.165, 10.625], [9.744, 8.894, 16.722], [7.927, 7.127, 15.502], [8.197, 0.378, 12.953], [1.601, 8.99, 12.014], [5.698, 6.731, 16.623], [6.699, 3.935, 12.921], [4.834, 2.755, 12.143], [9.908, 6.087, 16.649], [9.22, 1.887, 14.096], [9.768, 7.525, 15.254], [5.286, 0.881, 11.607], [2.742, 1.018, 16.932], [7.673, 5.366, 16.632], [8.095, 10.076, 17.515]]}, "run_times": ["melt and quench of 2 cells with the learned potential PET-MAD, 64 runs (162 atoms): 2,001 to 4,975 s each on 4 vCPUs (AMD EPYC, Intel Xeon).", "r²SCAN relaxation, 128 runs (162 atoms): 108 to 693 s each on 16 vCPUs (AMD EPYC, Intel Xeon).", "HSE06 single point, 4 runs (162 atoms): 415 to 692 s each on 16 vCPUs (AMD EPYC)."]}